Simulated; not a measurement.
{"formula": "CaNiZn", "space_group": "Pnma", "property": "orbital make-up of the electronic states", "method": {"name": "r²SCAN, with Löwdin's projections of the states", "program": "our DFT code", "known_error": "In our tests on 61 crystals, our DFT code and VASP agreed within 0.05 eV on a centre and 1 point on a share nine times in ten, but another choice of orbitals often changes a share by 10 to 60% of itself, and typically moves a centre by 0.1 eV, or by 0.3 for an early metal's d and 0.7 for a metal's p."}, "notes": ["Our DFT code projects the states on free atoms' orbitals, made orthogonal by Löwdin's method, and our own script averages over energy, so counts and shares are approximate.", "A shell's centre is the mean energy of the middle 80% of its filled states, over all its element's atoms, and its marks are the means around their 10% and 90% points. Its count includes its share of the bonds, so a formally empty shell has one too.", "In our tests against measurement (in arXiv:1505.05245 and arXiv:2007.11150), r²SCAN put the d states of Zn and Cd 1.6 to 3.2 eV too high.", "Energies are from the Fermi level, and states are counted down to −12 eV, or −17 for Zn 3d. A shell may have gaps between its marks, so its centre is a mean and needn't be a level. Weight in a distant band can pull a mark far out, and the centre too.", "Densities of states are of both spins, and are converged to about 5%, except beside narrow peaks and in dips. Those at the Fermi level are averaged over about 0.1 eV, so beside a steep edge they take in its tail.", "The empty d shell of Ca is projected on for the shares, and not for the counts.", "The d shell of Ca is wide enough to take in part of the neighbours' states, so its weight at the Fermi level can be too high."], "caution": "Some of these results are doubtful; see the notes after them.", "structure": {"cell": {"a": 7.045, "b": 4.301, "c": 7.194}, "sites": [["Ca", "4c", 0.0098, 0.25, 0.1935], ["Ni", "4c", 0.3169, 0.25, 0.9108], ["Zn", "4c", 0.1764, 0.25, 0.5873]], "relaxed_in": "r²SCAN", "starting_structure": "a calculated one from the Alexandria database"}, "values": {"filled_shells": {"Ni 3d": {"electrons_per_atom": 9.2, "centre_eV": -1.45, "lower_mark_eV": -2.2, "upper_mark_eV": -1.0}, "Zn 3d": {"electrons_per_atom": 10.0, "centre_eV": -7.27, "lower_mark_eV": -7.4, "upper_mark_eV": -7.2}}, "states_at_the_fermi_level_per_eV_per_atom": 0.44, "mean_states_per_eV_per_atom_in_ranges_from_the_fermi_level": {"−1.5 to 0 eV": 1.42, "−0.3 to 0 eV": 0.38, "0 to 0.3 eV": 0.51, "0 to 1.5 eV": 0.56}, "shares_at_the_fermi_level_percent": {"Ni 3d": 31, "Ca 3d": 24, "Zn 3d": 1, "the rest": 45}, "states_at_the_fermi_level_per_eV_per_atom_of_its_element": {"Ca 3d": 0.32, "Ni 3d": 0.4, "Zn 3d": 0.007}}, "ground_state": {"method": "r²SCAN", "program": "our DFT code", "energy_above_hull_meV_per_atom": 35, "magnetic_order": "none"}, "notes_on_the_results": {"notes": ["Within 1.5 eV of the Fermi level the density of states, per eV and atom and averaged over about 0.1 eV, is highest (4.50) at −1.20 eV. It stays above half of that from −1.78 to −1.07 eV, which reaches beyond those 1.5 eV. Within 1.5 eV of the Fermi level it is lowest (0.34) at −0.25 eV.", "The rest of the states lies in shells that aren't named, such as most elements' outer s, or in no orbital, as between the atoms. At the Fermi level it is so large that the named shells are a poor description. Most metals' empty p shells aren't projected on, so their neighbours' counts and shares take in part of that weight."]}, "run_times": {"this_property": ["Our DFT code, r²SCAN single point with density of states, 2 runs (12 atoms, 200 k-points, 1,350-point k-mesh for the density of states): 40 to 53 s each on 16 vCPUs (Intel Xeon).", "Of these, the runs added for the analysis of the shells (methods run: r²SCAN) used 14 vCPU-minutes.", "Of these, the runs added for the analysis of the Fermi level (methods run: r²SCAN) used 11 vCPU-minutes.", "A calculation may also rest on runs that weren't added for it."]}}